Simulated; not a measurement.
{"formula": "Y6Ga2Al", "space_group": "P-62m", "property": "electric field gradients and quadrupole couplings", "method": {"name": "r²SCAN", "program": "dft", "known_error": "In our tests on 74 crystals, none a known magnet or with a U, 83 quadrupole couplings lay typically 10% from the measured ones, but small ones can be far off, and in four salts with nearly degenerate d orbitals Fe's Mössbauer splittings were mostly 1.6 to 3 times too large."}, "notes": ["The gradients are for atoms at rest. Vzz is the tensor's principal value of largest size. A coupling is the size of eQVzz/h, for the isotope's tabulated quadrupole moment Q (Stone, IAEA, INDC(NDS)-0833, 2021). A site's number counts its element's sites in the structure's order.", "The gradients are those of the magnetic state, whose order, uneven filling of the orbitals or slight distortion can give a site a gradient or an asymmetry that the structure's symmetry forbids. Where it makes a site's atoms differ, the largest is given. An NQR line leaves out the hyperfine field of that order, which would split it.", "The remaining notes are on the crystal's structure and ground state.", "r²SCAN can give a metal moments that are too large, or that the real one lacks, and can choose the wrong order."], "caution": "Some of these results are doubtful; see the notes after them.", "values": {"sites": {"Y1": {"Vzz_1e21_V_per_m2": -2.59, "asymmetry": 1.0}, "Y2": {"Vzz_1e21_V_per_m2": 1.95, "asymmetry": 0.86}, "Ga": {"Vzz_1e21_V_per_m2": 5.22, "asymmetry": 0.0, "isotope": "69Ga", "quadrupole_coupling_size_MHz": 21.6, "highest_NQR_line_MHz": 10.8}, "Al": {"Vzz_1e21_V_per_m2": -0.85, "asymmetry": 0.0, "Vzz_axis": "along c", "isotope": "27Al", "quadrupole_coupling_size_MHz": 3.0, "highest_NQR_line_MHz": 0.9}}}, "structure": {"cell": {"a": 8.055, "c": 4.349}, "sites": [["Y", "3f", 0.2643, 0, 0], ["Y", "3g", 0.5938, 0, 0.5], ["Ga", "2c", "1/3", "2/3", 0], ["Al", "1b", 0, 0, 0.5]], "relaxed_in": "r²SCAN", "starting_structure": "a calculated one from the Alexandria database"}, "ground_state": {"method": "r²SCAN", "program": "dft", "energy_above_hull_meV_per_atom": 42, "magnetic_order": "ferromagnetic"}, "notes_on_the_results": {"notes": ["By Löwdin's projections, Al's p orbital along the axis of Vzz holds 0.91 electrons, and the two across it 0.94 each on average. These counts move charge from anions to cations, so they compare only between sites with like neighbours, and to about 0.03 electron. In our tests an imbalance of under 0.2 electron followed the gradient poorly.", "At Y1, Y2 and Ga, a coarser mesh of k-points may change the gradient by up to a quarter, or by 0.04 × 10²¹ V/m² where it is small.", "Where the asymmetry is near 1, Vzz's sign and axis say little.", "The remaining notes are on the crystal's structure and ground state.", "The crystal lies 42 meV per atom above another structure of this formula, one from Alexandria in space group Immm."]}, "run_times": {"this_property": ["r²SCAN single point with electric field gradients, 2 runs (9 atoms, spin-polarised): 68 s (960 k-points) and 79 s (1,900 k-points) on 16 vCPUs (Intel Xeon).", "r²SCAN single point (9 atoms, 432 k-points, spin-polarised): 2.5 min on 4 vCPUs (Intel Xeon).", "Together these used 49 vCPU-minutes."]}}